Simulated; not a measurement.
{"formula": "La2Pt3AuZn4", "space_group": "P-4m2", "property": "optical response and colour of a metal", "method": {"name": "r²SCAN", "program": "dft", "known_error": "In our tests on 21 metals, its reflectance near 633 nm missed the measured one by 4 percentage points in the median, but by 19 to 28 in copper, TiN and AuAl₂, and in an earlier test by 38 in VN."}, "notes": ["The spectrum is that of independent particles, without local fields or spin–orbit coupling. The free electrons' damping isn't calculated, but taken as 0.1 eV. The transitions between bands are smeared by 0.1 eV, and their lifetimes, which would smooth peaks and dips, are left out.", "A reflectance is a flat surface's at normal incidence, and the colour is that of its mirror reflection in daylight. They and ε are means over polarisations. The film is free-standing and has that mean ε, and the sunlight is AM1.5G. The sphere is far smaller than the wavelength, and a value for a range is a mean over photon energy.", "r²SCAN misplaces the f levels of La, so the transitions from or to them are unreliable.", "The lowest plasmon is taken as the first energy at which ε₁ rises through zero with an ε₂ under 2, or under 5 if that zero is sharp. The strongest peak of energy loss can lie far higher. Over 8 eV ε₁ often grazes zero, so the plasmon can be many eV wide, and another zero could have counted. Its energy hasn't been tested against measurement."], "values": {"unscreened_plasma_energy_of_free_electrons_eV": 4.71, "least_unscreened_plasma_energy_over_polarisations_eV": 3.66, "polarisation_of_plasmon_and_onset": "across c", "lowest_plasmon_eV": 10.89, "interband_onset_eV": null, "reflectance_percent": {"450 nm": 48, "550 nm": 49, "633 nm": 61, "650 nm": 62}, "permittivity_at_633_nm": {"ε1": -7.2, "ε2": 12}, "interband_ε2": {"0.5 eV": 82, "0.75 eV": 55, "1 eV": 35, "1.25 eV": 21, "1.5 eV": 19, "2 eV": 11, "3 eV": 10, "5 eV": 5.4}, "plasmonic_quality_−ε1/ε2_at_633_nm": 0.6, "colour_CIELAB": {"L*": 77, "a*": 6, "b*": 4, "C*": 7}, "sunlight_absorbed_by_an_opaque_piece_percent": 36, "daylight_through_a_10_nm_film_percent": 36, "width_of_hyperbolic_range_eV": 0.0, "absorption_of_a_small_sphere_in_water_um2_per_um3": {"400 to 700 nm": 22, "700 to 1350 nm": 5.2}, "mean_interband_ε2_from_800_to_2500_nm": 39}, "structure": {"cell": {"a": 4.29, "c": 10.639}, "sites": [["La", "2g", 0, 0.5, 0.2504], ["Pt", "1a", 0, 0, 0], ["Pt", "2g", 0, 0.5, 0.6337], ["Au", "1b", 0.5, 0.5, 0], ["Zn", "1c", 0.5, 0.5, 0.5], ["Zn", "1d", 0, 0, 0.5], ["Zn", "2g", 0, 0.5, 0.869]], "relaxed_in": "r²SCAN", "starting_structure": "a calculated one from the Alexandria database"}, "ground_state": {"method": "r²SCAN", "program": "dft", "energy_above_hull_meV_per_atom": 38, "magnetic_order": "none"}, "notes_on_the_results": {"notes": ["The free electrons' plasma energy is 4.71 eV (5.2 across c and 3.7 along c). The plasmon is given for light polarised across c, where the crystal conducts best. That polarisation's ε₁ first rises through zero at 7.01 eV, but with an ε₂ of 3.3 that is too damped to count as a plasmon. With such a loss a zero counts only if its width is under a fifth of its energy, and this one's width is 3.91 eV. The lowest zero that is sharp, or has little loss, is the plasmon at 10.89 eV.", "For light polarised across c, the ε₂ of the transitions between bands is already over 1 at 0.3 eV, the lowest energy that is looked at, so no onset is given. A clear window, in which it stays under 1 just above the plasmon, is looked for only where the plasmon lies under 5 eV.", "At 633 nm, depending on the polarisation, it reflects 58% across c and 66% along c, a contrast of 8 points.", "The absorption of a small sphere of it in water has no strong, clear peak between 0.5 and 5 eV, but rises to 88 μm² per μm³ by 5 eV. The sphere's plasmon needs ε₁ near −3.5 and a small ε₂.", "From 2.68 eV to 3.46 eV, ε₁ is negative for one polarisation and positive for another, and that is the widest of several such stretches. But to count as hyperbolic it has to be larger in size than ε₂ in both, and no such range is 0.05 eV wide. Within that stretch it comes nearest at 2.92 eV, where ε is −3.2 + 11i across c and 2.4 + 8.9i along c."]}, "run_times": {"this_property": ["r²SCAN single point with independent-particle optics (10 atoms, 294 k-points, 147-point k-mesh for the optics, 174 bands, k·p interpolation between the k-points): 2.3 min on 4 vCPUs (AMD EPYC)."]}}